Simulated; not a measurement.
{"formula": "C28H26CuN4O10", "space_group": "P-1", "property": "effective masses", "method": {"name": "r²SCAN+rVV10 without spin–orbit coupling or phonons, as the bare bands' conductivity masses, averaged over each edge's carriers at 300 K", "program": "The DFT code and BoltzTraP2 26.3.1"}, "notes": ["A carrier's mass is the harmonic mean over directions.", "The distance to the next band is the least at one k-point, among the states within 0.1 eV of the edge.", "A density-of-states mass is that of one band with both spins which would hold as many carriers.", "The moments are held in their order, which a real crystal may have lost at 300 K. Another order, even of nearly the same energy, can halve or double a heavy mass.", "Values are capped at 50 mₑ. A heavier mass is only rough, and the interpolation's noise can make it far too light.", "Coordinates of k are in the reciprocal axes of the conventional cell.", "The remaining notes are on the crystal's structure and ground state.", "r²SCAN binds monovalent Cu in oxides too weakly against divalent Cu and the metal, by about 0.1 eV for each Cu atom in our test against measurement. So it makes Cu₂O unstable against CuO and Cu, though the real one is stable.", "Without a U, the gap in r²SCAN+rVV10 of a compound with moments on an open d shell can be several times too narrow.", "r²SCAN+rVV10 can choose the wrong magnetic order, or give one to a crystal that really has none."], "caution": "Some of these results are doubtful; see the notes after them.", "structure": {"cell": {"a": 7.778, "b": 9.39, "c": 9.803, "alpha": 75.39, "beta": 74.12, "gamma": 86.97}, "sites": [["N", "2i", -0.0002, 0.9147, 0.2057], ["N", "2i", 0.3223, 0.8651, 0.5682], ["H", "2i", -0.0154, 0.5153, 0.1848], ["H", "2i", 0.004, 0.7496, 0.6059], ["H", "2i", 0.1901, 0.6453, 0.2715], ["H", "2i", 0.2573, 0.2905, 0.4808], ["H", "2i", 0.2521, 0.18, 0.74], ["H", "2i", 0.2521, 0.9994, 0.169], ["H", "2i", 0.225, 0.803, 0.6493], ["H", "2i", 0.2465, 0.8365, 0.9013], ["H", "2i", 0.3334, 0.4759, 0.7424], ["H", "2i", 0.3936, 0.9586, 0.847], ["H", "2i", 0.4038, 0.2198, 0.0602], ["H", "2i", 0.4228, 0.9044, 0.5988], ["H", "2i", 0.3941, 0.6523, 0.85], ["Cu", "1a", 0, 0, 0], ["C", "2i", 0.0047, 0.7965, 0.4929], ["C", "2i", 0.0509, 0.2688, 0.0855], ["C", "2i", 0.121, 0.4797, 0.1776], ["C", "2i", 0.1401, 0.1653, 0.699], ["C", "2i", 0.1416, 0.2269, 0.5545], ["C", "2i", 0.1415, 0.9365, 0.2505], ["C", "2i", 0.1495, 0.8803, 0.3939], ["C", "2i", 0.1806, 0.3578, 0.1202], ["C", "2i", 0.2338, 0.5514, 0.2264], ["C", "2i", 0.3113, 0.9186, 0.432], ["C", "2i", 0.3562, 0.3115, 0.108], ["C", "2i", 0.4079, 0.5007, 0.2196], ["C", "2i", 0.4689, 0.3822, 0.1587], ["C", "2i", 0.4702, 0.4303, 0.724], ["O", "2i", 0.1164, 0.1866, -0.0001], ["O", "2i", 0.112, 0.723, 0.8518], ["O", "2i", 0.2995, 0.9114, 0.9322], ["O", "2i", 0.4278, 0.0026, 0.3374], ["O", "2i", 0.4895, 0.6675, 0.3392]], "relaxed_in": "r²SCAN+rVV10", "starting_structure": "a measured one from the Crystallography Open Database"}, "values": {"electron_mass_mₑ": "over 50", "electron_masses_by_direction_mₑ": {"at 3° from [110]": 36, "at 4° from the normal to the ab plane": "over 50", "at 11° from [1−10]": "over 50"}, "electron_density_of_states_mass_mₑ": 12, "effective_density_of_conduction_states_at_300_K_per_cm3": 1e+21, "conduction_bottom_at": "zone-boundary point k = (0, 0, 0.5)", "distance_to_the_next_conduction_band_of_its_spin_eV": 0.48, "distance_to_the_conduction_bottom_of_the_other_spin_eV": 0.47, "hole_mass_mₑ": "over 50", "hole_masses_by_direction_mₑ": {"at 10° from [111]": "over 50", "at 18° from [10−1]": "over 50", "at 11° from [1−10]": "over 50"}, "hole_density_of_states_mass_mₑ": 13, "effective_density_of_valence_states_at_300_K_per_cm3": 1.2e+21, "valence_top_at": "Γ", "distance_to_the_next_valence_band_of_its_spin_eV": 0.92, "distance_to_the_valence_top_of_the_other_spin_eV": 0.13}, "ground_state": {"method": "r²SCAN+rVV10", "program": "dft", "energy_above_hull_meV_per_atom": 201, "magnetic_order": "ferromagnetic", "kind_of_order_is_decided_in_this_method": false}, "notes_on_the_results": {"notes": ["The conduction band comes within 0.02 eV of its bottom at Γ too.", "Electrons, whose edge lies at the zone-boundary point k = (0, 0, 0.5): 35.5 mₑ at 3° from [110], 850 at 4° from the normal to the ab plane and 5500 at 11° from [1−10], with a harmonic mean of 100. Their band comes within 0.02 eV of that edge at Γ, where the gap counts as direct. Their density-of-states mass, that of one band with both spins which would hold as many carriers as all their valleys do, is 12.0 mₑ. At the edge's own wavevector, the next band of its spin lies 0.57 eV higher. Among the states within 0.1 eV of the edge, that vertical distance falls to about 0.48 eV. The other spin's edge lies about 0.47 eV higher.", "Holes, whose edge lies at Γ: 740 mₑ at 10° from [111], 1400 at 18° from [10−1] and 1900 at 11° from [1−10], with a harmonic mean of 1200. Their density-of-states mass, that of one band with both spins which would hold as many carriers as all their valleys do, is 13.4 mₑ. At the edge's own wavevector, the next band of its spin lies 0.98 eV lower. Among the states within 0.1 eV of the edge, that vertical distance falls to about 0.92 eV. The other spin's edge lies about 0.13 eV lower.", "HSE06 puts the conduction bottom at zone-boundary point k = (0.5, 0.5, 0.5), so the electrons' masses may differ from these.", "HSE06 puts the valence top at zone-boundary point k = (0, 0, 0.5), so the holes' masses may differ from these.", "The gap of these bands, 1.73 eV, is well under HSE06's, 3.82, but HSE06 can overstate the gaps of such compounds, so either may be the nearer.", "The remaining notes are on the crystal's structure and ground state.", "The magnetic order is undecided, since the lowest states are too close to rank with confidence. The spins lie 7.8 Å or more apart and hardly couple, so they would be paramagnetic at all but the lowest temperatures."], "on_the_method": {"known_error": "We have no test on magnets or on crystals of molecules or on bands as narrow as its electrons' and holes', whose masses depend strongly on the functional, and whose real carriers often hop as small polarons."}}, "run_times": {"this_property": ["r²SCAN+rVV10 single point with band energies, 4 runs (69 atoms, 72 k-points, spin-polarised): from 2.1 min (bands at 50 k-points) to 6.7 min (bands at 320 k-points) on 16 vCPUs (Intel Xeon), summing to 17 min.", "BoltzTraP2, band interpolation and Boltzmann transport (69 atoms, 5 bands, 50 irreducible k-points): 2 s on 4 vCPUs (Intel Xeon).", "Together these used 4.5 vCPU-hours."]}}